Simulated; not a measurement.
{"formula": "Rb3Fe2Cl8", "space_group": "C2/m", "property": "band gap", "method": {"name": "HSE06, without phonons or spin–orbit coupling", "program": "dft", "known_error": "In our tests on 44 magnetic insulators of 3d metals, HSE06 missed the measured gap, mostly an edge of absorption, by 0.7 eV on average, and was usually too wide."}, "notes": ["Whether the gap is direct is judged in the zone of the magnetic cell, which is twice as large as the crystal's primitive cell and folds its bands.", "HSE06 can hold up moments and open a false gap in a compound that is really a metal, as many with one d electron or a mixed valence are.", "The remaining notes are on the crystal's structure and ground state.", "r²SCAN+U+rVV10 can choose the wrong magnetic order, or give one to a crystal that really has none.", "With a U, an order of the d orbitals can distort a crystal far more than it really does."], "caution": "The crystal's structure or ground state is in some doubt; see the notes after the results.", "values": {"band_gap_eV": 0.05, "gap_type": "indirect", "least_direct_gap_eV": 0.1, "sizes_of_the_largest_moments_within_atomic_spheres_μB": {"Fe": 3.75}}, "structure": {"cell": {"a": 12.283, "b": 7.041, "c": 9.761, "beta": 114.08}, "sites": [["Rb", "2a", 0, 0, 0], ["Rb", "4i", 0.2047, 0, 0.6143], ["Fe", "4i", 0.4075, 0, 0.2208], ["Cl", "4i", 0.2632, 0, 0.3068], ["Cl", "4i", 0.3237, 0, 0.9688], ["Cl", "8j", 0.0237, 0.2439, 0.3128]], "relaxed_in": "r²SCAN+U+rVV10 (U = 2.5 eV on Fe)", "starting_structure": "a calculated one from the Alexandria database"}, "ground_state": {"method": "r²SCAN+U+rVV10", "program": "dft", "energy_above_hull_meV_per_atom": 41, "band_gap_eV": 0.0, "magnetic_order": "antiferromagnetic", "kind_of_order_is_decided_in_this_method": false}, "notes_on_the_results": {"notes": ["The remaining notes are on the crystal's structure and ground state.", "The crystal's relaxation began in space group R-3m with 13 atoms in the primitive cell, and didn't keep that symmetry.", "The magnetic order is undecided, since the lowest states are too close to rank with confidence.", "The ground state's Fermi level lies less than 0.1 eV above a gap of about 1.6 eV, with 2 electrons between them for every 26 atoms, and less than 0.1 eV below a gap of about 1.6 eV, with 2 holes between them for every 26 atoms.", "The crystal comes out as a metal with its U, which suits insulators: a U favours moments, and an order of charges or orbitals that would open a gap can be missed."]}, "run_times": {"this_property": ["HSE06 single point with band energies, 3 runs (26 atoms, 12 k-points, bands at 7 k-points, spin-polarised): 87 s to 2.0 min each on 32 vCPUs, summing to 5.5 min.", "PBEsol+U single point, 2 runs (26 atoms, 4 k-points, spin-polarised): 12 to 15 s each on 4 vCPUs.", "PBEsol+U search for the lowest filling of the orbitals (26 atoms, 4 k-points, spin-polarised, light settings): 73 s on 4 vCPUs (AMD EPYC).", "Together these used 3.0 vCPU-hours."]}}